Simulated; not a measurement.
{"material": "amorphous SiO₂/largely crystalline HfO₂ with an oxide layer of 75% Ca and 25% La", "family": "dipole layers between amorphous silica and largely crystalline hafnia", "design": {"dopant": "La", "codopant": "Ca", "share": 75}, "added_cations_1e14_per_cm2": {"Ca": 5.44, "La": 1.81}, "method": "Learned potentials made this structure. NEP89 quenched the two films, and PET-MAD relaxed them, and then, with every mass set to 25 u, melted the middle of the stack at 5000 K, held it at 3200 K for 4.5 ps, cooled it to 1400 K in 9 ps and then to 100 K, and relaxed it. r²SCAN at 500 eV (PAW, Γ point, dipole correction) then relaxed it for up to 12 steps, towards 0.12 eV/Å. Atoms tagged 0 stayed where the potentials put them, and those tagged 2 moved as one body. The undoped stacks' and crystalline oxides' values were calculated beforehand in the DFT code, with the same PAW files. A threshold shift is the vacuum step of a blank, which is the same stack with a layer of HfO₂, less this stack's.", "check_against_measurements": "This method missed its check: for six elements, differences between mean shifts were 0.32 V off, where 0.25 was allowed and predicting no change gives 0.44. That supports a large change's direction, and not its size. The other quantities are unchecked. No measured shift was compared for Ca.", "limits": "There is no silicon channel, gate metal or fixed charge, and the layer was put at the interface by hand. The potentials have no explicit long-range electrostatics. PET-MAD's energies favour large dipoles more than r²SCAN's do, so it probably exaggerates differences between layers. The slab's free faces can set its gap. The melt's height is fixed by an assumed volume for each oxide, which the added thickness mostly repeats.", "note": "This is one small glass. Its step scatters from glass to glass by 0.6 to 1.2 V, depending on the layer, so only the mean of many is a prediction. A state's shares are as the DFT code divides it among the atoms, and another division would give other shares.", "zero_of_the_shifts": "The blank only adds HfO₂ to HfO₂, which should shift nothing, yet its vacuum step lies 0.26 ± 0.05 V from that of the stack with no layer, for an unknown cause. So the zero of these shifts is unsure by about that much, and those from the blank were mostly more negative than the measured ones.", "threshold_shift_of_all_cells_V": {"mean": -0.811, "standard_error": 0.077, "cells": 128, "mean_from_the_stack_with_no_layer": -0.547}, "r2SCAN": {"vacuum_step_hafnia_less_silica_eV": -0.94, "slab_gap_eV": 4.299, "highest_filled_state_shares": {"O": 0.95, "Si": 0.0, "Hf": 0.05, "Ca": 0.0, "La": 0.0}, "lowest_empty_state_shares": {"O": 0.57, "Si": 0.05, "Hf": 0.2, "Ca": 0.13, "La": 0.05}, "threshold_shift_V": -1.063, "largest_force_left_eV_per_angstrom": 0.066, "dopants": {"Ca": {"effective_coordination_number": 4.7, "oxygen_bond_angstrom": 2.337, "share_of_its_oxygens_on_Si": 0.42, "share_of_its_oxygens_on_Hf": 0.75}, "La": {"effective_coordination_number": 6.33, "oxygen_bond_angstrom": 2.454, "share_of_its_oxygens_on_Si": 0.43, "share_of_its_oxygens_on_Hf": 0.64}}, "Si_O_Si_bridges": 40, "oxygens_on_one_Si": 16, "O_O_bonds": 0}, "structure_from_the_learned_potentials": {"cell_angstrom": [10.5, 10.5, 30.0], "elements": "O O Si O Si Si Si O O O O Si O O O O O O O Si O Si O Si O Si Si O O Si O Si O O O O O Si O O Si O Si Si O O Si O O O O Si Si O O O Si O Si O O O O O O O O Si O Si Si O Hf O O Hf O Hf O O Hf O Hf O O O O O Hf Hf O O Hf O O O O Hf O O Hf O O O O O O O Hf Hf O O O O Hf O Hf O Hf Hf O O Hf Hf Hf O O Hf O O Hf O Hf O O O O Hf O Hf O O O O O Ca La Ca Ca O O O O Ca O O O La Ca Ca O", "tags": "01110001101101101001010101101101101111000100010111111011000110001001110122111111122221211221121121211211112212212122222112221121222221112211212111111111111111111", "positions_angstrom": [[1.367, 3.552, 9.414], [8.077, 6.452, 15.089], [5.597, 4.575, 10.625], [3.285, 6.718, 13.207], [2.68, 0.043, 7.619], [1.785, 3.06, 7.918], [7.221, 2.867, 6.302], [4.708, 1.406, 13.204], [8.93, 10.251, 11.233], [1.906, 1.447, 7.851], [6.6, 8.983, 11.81], [3.378, 0.912, 14.05], [5.672, 4.278, 9.006], [9.137, 9.184, 13.94], [6.581, 9.118, 15.349], [3.459, 10.0, 8.965], [9.807, 2.197, 13.191], [0.466, 3.497, 6.992], [2.461, 7.602, 8.944], [2.681, 7.708, 17.131], [6.526, 1.433, 5.901], [9.683, 7.841, 13.208], [8.234, 2.994, 7.655], [7.338, 10.079, 10.934], [9.153, 5.465, 6.925], [3.271, 6.498, 11.616], [8.513, 3.07, 12.739], [6.089, 9.77, 7.135], [6.498, 0.955, 11.172], [5.874, 1.957, 12.25], [8.081, 5.749, 9.243], [10.481, 9.809, 11.138], [1.168, 3.37, 11.905], [5.876, 3.805, 6.515], [3.252, 9.868, 13.651], [0.239, 8.526, 12.128], [4.482, 5.651, 10.972], [1.029, 4.462, 10.726], [10.291, 7.312, 8.238], [7.688, 7.738, 7.713], [4.943, 3.433, 7.826], [7.153, 2.3, 13.254], [8.811, 6.591, 8.046], [9.366, 3.856, 6.772], [3.839, 0.305, 6.471], [3.636, 8.064, 11.082], [5.399, 0.698, 6.868], [1.963, 5.739, 11.044], [8.405, 4.531, 13.451], [8.544, 3.268, 11.106], [0.12, 6.902, 14.107], [7.61, 5.98, 13.59], [8.466, 4.848, 10.542], [5.242, 8.067, 8.925], [6.996, 5.154, 11.235], [3.397, 8.607, 18.322], [3.756, 8.474, 9.496], [8.5, 3.417, 5.383], [6.584, 8.789, 8.303], [1.994, 1.717, 13.671], [6.015, 6.135, 13.665], [1.533, 9.385, 7.322], [3.312, 3.668, 7.616], [7.314, 9.8, 9.352], [5.275, 3.219, 11.451], [0.505, 9.265, 9.715], [5.182, 1.82, 8.058], [10.059, 2.445, 16.653], [10.059, 5.172, 10.677], [0.82, 1.947, 12.582], [1.046, 8.33, 8.501], [0.804, 0.639, 11.612], [8.466, 9.556, 23.083], [4.968, 0.491, 24.61], [3.655, 1.153, 15.625], [10.116, 8.099, 18.254], [0.965, 1.603, 20.29], [3.07, 8.294, 20.356], [8.37, 9.686, 20.997], [6.556, 6.512, 19.834], [10.196, 3.12, 20.207], [10.214, 5.424, 22.801], [1.462, 4.305, 23.087], [3.216, 0.168, 22.798], [3.214, 5.415, 22.792], [8.896, 9.027, 16.721], [10.216, 0.173, 22.79], [8.906, 7.476, 19.866], [8.356, 5.643, 19.315], [6.716, 6.891, 24.183], [1.464, 0.49, 24.611], [4.939, 9.072, 20.808], [8.012, 0.55, 18.571], [1.462, 2.932, 24.561], [3.359, 6.356, 20.222], [7.265, 0.982, 16.749], [4.961, 2.933, 24.565], [3.056, 2.62, 17.038], [3.214, 2.889, 22.605], [3.588, 1.312, 18.341], [6.833, 2.898, 20.456], [8.463, 5.744, 24.617], [5.779, 6.466, 16.894], [1.343, 4.225, 20.95], [8.874, 6.551, 17.507], [9.91, 1.044, 15.83], [10.215, 8.146, 22.604], [6.715, 8.145, 22.6], [6.897, 8.392, 20.384], [10.216, 6.894, 24.189], [4.965, 5.742, 24.606], [6.904, 9.202, 18.496], [10.216, 2.897, 22.603], [7.058, 4.057, 18.702], [3.216, 6.888, 24.18], [3.215, 8.141, 22.596], [10.217, 1.64, 24.185], [6.717, 0.172, 22.793], [6.716, 1.638, 24.188], [8.429, 10.32, 15.375], [8.752, 1.626, 20.452], [8.466, 0.49, 24.611], [1.465, 9.555, 23.082], [3.216, 1.638, 24.189], [1.728, 5.444, 19.36], [5.089, 3.768, 20.79], [8.465, 8.185, 24.556], [10.302, 0.052, 20.647], [4.964, 8.183, 24.554], [8.467, 2.932, 24.558], [4.965, 4.3, 23.086], [6.716, 5.42, 22.795], [8.466, 4.307, 23.088], [1.154, 7.419, 19.379], [10.275, 4.794, 18.956], [8.477, 4.244, 20.907], [1.468, 8.184, 24.555], [4.967, 9.554, 23.082], [6.369, 1.334, 19.361], [7.283, 7.615, 16.52], [1.467, 5.743, 24.612], [9.05, 3.559, 16.044], [6.71, 2.893, 22.607], [1.113, 8.089, 16.774], [9.892, 10.002, 18.808], [4.315, 5.77, 15.256], [4.885, 5.236, 18.702], [1.811, 8.325, 14.326], [6.88, 3.221, 16.517], [2.835, 3.857, 18.727], [1.095, 3.0, 16.578], [8.441, 6.984, 12.578], [4.601, 3.806, 16.498], [10.065, 5.497, 15.755], [9.54, 2.174, 18.201], [2.696, 6.101, 17.464], [3.528, 7.922, 15.76], [5.186, 8.496, 13.4], [4.882, 10.279, 17.422], [3.167, 2.29, 20.383], [1.533, 9.54, 20.975]]}, "structure_after_r2SCAN": {"cell_angstrom": [10.5, 10.5, 30.0], "elements": "O O Si O Si Si Si O O O O Si O O O O O O O Si O Si O Si O Si Si O O Si O Si O O O O O Si O O Si O Si Si O O Si O O O O Si Si O O O Si O Si O O O O O O O O Si O Si Si O Hf O O Hf O Hf O O Hf O Hf O O O O O Hf Hf O O Hf O O O O Hf O O Hf O O O O O O O Hf Hf O O O O Hf O Hf O Hf Hf O O Hf Hf Hf O O Hf O O Hf O Hf O O O O Hf O Hf O O O O O Ca La Ca Ca O O O O Ca O O O La Ca Ca O", "tags": "01110001101101101001010101101101101111000100010111111011000110001001110122111111122221211221121121211211112212212122222112221121222221112211212111111111111111111", "positions_angstrom": [[1.367, 3.552, 9.414], [8.263, 6.35, 15.163], [5.634, 4.571, 10.627], [3.426, 6.683, 13.221], [2.68, 0.043, 7.619], [1.785, 3.06, 7.918], [7.221, 2.867, 6.302], [4.76, 1.316, 13.123], [8.954, 10.254, 11.225], [1.906, 1.447, 7.851], [6.633, 9.066, 11.898], [3.462, 0.801, 14.001], [5.672, 4.278, 9.006], [9.174, 9.091, 13.926], [6.784, 8.898, 15.612], [3.459, 10.0, 8.965], [9.865, 2.116, 13.198], [0.466, 3.497, 6.992], [2.461, 7.602, 8.944], [3.058, 7.416, 17.23], [6.526, 1.433, 5.901], [9.796, 7.784, 13.205], [8.234, 2.994, 7.655], [7.36, 10.102, 10.937], [9.153, 5.465, 6.925], [3.345, 6.503, 11.627], [8.592, 3.015, 12.728], [6.089, 9.77, 7.135], [6.557, 1.011, 11.087], [5.906, 1.952, 12.202], [8.081, 5.749, 9.243], [10.498, 9.796, 11.141], [1.189, 3.351, 11.921], [5.876, 3.805, 6.515], [3.363, 9.732, 13.689], [0.274, 8.496, 12.095], [4.569, 5.702, 10.946], [1.069, 4.454, 10.744], [10.291, 7.312, 8.238], [7.688, 7.738, 7.713], [4.943, 3.433, 7.826], [7.183, 2.318, 13.197], [8.811, 6.591, 8.046], [9.366, 3.856, 6.772], [3.839, 0.305, 6.471], [3.641, 8.067, 11.077], [5.399, 0.698, 6.868], [2.041, 5.696, 11.091], [8.566, 4.444, 13.528], [8.658, 3.268, 11.108], [0.256, 6.87, 14.108], [7.769, 5.896, 13.679], [8.521, 4.84, 10.536], [5.242, 8.067, 8.925], [7.053, 5.086, 11.245], [3.795, 8.282, 18.433], [3.756, 8.474, 9.496], [8.5, 3.417, 5.383], [6.584, 8.789, 8.303], [2.084, 1.622, 13.618], [6.174, 6.008, 13.747], [1.533, 9.385, 7.322], [3.312, 3.668, 7.616], [7.314, 9.8, 9.352], [5.258, 3.23, 11.459], [0.505, 9.265, 9.715], [5.182, 1.82, 8.058], [10.38, 2.174, 16.741], [10.111, 5.197, 10.653], [0.879, 1.897, 12.57], [1.046, 8.33, 8.501], [0.848, 0.618, 11.573], [8.882, 9.138, 23.196], [5.384, 0.074, 24.724], [3.796, 1.048, 15.555], [10.471, 7.749, 18.321], [1.362, 1.235, 20.366], [3.47, 7.924, 20.471], [8.785, 9.29, 21.11], [6.945, 6.128, 19.958], [10.594, 2.758, 20.305], [10.629, 5.006, 22.915], [1.877, 3.887, 23.2], [3.632, -0.25, 22.912], [3.63, 4.998, 22.906], [9.268, 8.734, 16.78], [10.632, -0.244, 22.904], [9.294, 7.079, 19.951], [8.734, 5.259, 19.389], [7.131, 6.474, 24.297], [1.879, 0.072, 24.725], [5.35, 8.681, 20.91], [8.429, 0.222, 18.728], [1.877, 2.514, 24.675], [3.709, 5.992, 20.333], [7.569, 0.699, 16.949], [5.376, 2.516, 24.679], [3.397, 2.334, 17.111], [3.629, 2.472, 22.718], [4.007, 1.028, 18.38], [7.216, 2.521, 20.582], [8.878, 5.326, 24.731], [6.095, 6.144, 17.023], [1.733, 3.858, 21.047], [9.189, 6.227, 17.572], [10.171, 0.802, 15.878], [10.63, 7.729, 22.718], [7.13, 7.727, 22.714], [7.312, 7.995, 20.515], [10.631, 6.476, 24.303], [5.381, 5.325, 24.72], [7.312, 8.792, 18.596], [10.632, 2.48, 22.717], [7.416, 3.667, 18.815], [3.631, 6.471, 24.293], [3.631, 7.724, 22.71], [10.632, 1.222, 24.298], [7.132, -0.245, 22.907], [7.132, 1.22, 24.302], [8.672, 10.061, 15.536], [9.169, 1.242, 20.562], [8.882, 0.073, 24.724], [1.88, 9.138, 23.196], [3.631, 1.221, 24.303], [2.079, 5.109, 19.445], [5.482, 3.383, 20.917], [8.88, 7.768, 24.67], [10.724, -0.32, 20.767], [5.38, 7.766, 24.668], [8.883, 2.514, 24.672], [5.38, 3.883, 23.2], [7.132, 5.002, 22.908], [8.881, 3.89, 23.202], [1.518, 7.084, 19.443], [10.645, 4.438, 19.064], [8.87, 3.862, 21.009], [1.883, 7.766, 24.669], [5.382, 9.137, 23.196], [6.766, 0.892, 19.58], [7.537, 7.391, 16.752], [1.883, 5.325, 24.726], [9.368, 3.31, 16.174], [7.126, 2.476, 22.721], [1.489, 7.804, 16.877], [10.272, 9.629, 18.936], [4.615, 5.488, 15.395], [5.249, 4.885, 18.825], [2.026, 8.148, 14.491], [7.203, 2.93, 16.628], [3.195, 3.544, 18.822], [1.422, 2.69, 16.694], [8.55, 6.883, 12.617], [4.95, 3.521, 16.604], [10.19, 5.282, 15.631], [9.888, 1.836, 18.294], [3.083, 5.807, 17.547], [3.858, 7.665, 15.831], [5.349, 8.369, 13.558], [5.339, 9.963, 17.633], [3.541, 1.972, 20.468], [1.945, 9.16, 21.09]]}, "run_times": ["melt and quench of 2 cells with the learned potential PET-MAD, 64 runs (161 atoms): 1,942 to 5,912 s each on 4 vCPUs (AMD EPYC, Intel Xeon).", "r²SCAN relaxation, 128 runs (161 atoms): 113 to 760 s each on 16 vCPUs (AMD EPYC, Intel Xeon).", "HSE06 single point, 4 runs (161 atoms): 579 to 783 s each on 16 vCPUs (AMD EPYC, Intel Xeon)."]}